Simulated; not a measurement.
{"formula": "RbKF3", "space_group": "Imma", "property": "band gap", "method": {"name": "HSE06, without phonons or spin–orbit coupling", "program": "dft", "known_error": "We have no test on such magnets, and in our tests on 44 magnetic insulators of 3d metals HSE06 missed the measured gap by 0.7 eV on average."}, "notes": ["The least direct gap is taken within one spin.", "HSE06's band edges were sought on its k-mesh, at points where the ground state's bands lie at or near their edges, and where its own levels pointed to a narrower gap. So a place that symmetry doesn't fix is usually taken from those bands, and is only rough.", "Coordinates of k are in the reciprocal axes of the conventional cell.", "The remaining notes are on the crystal's structure and ground state.", "r²SCAN can choose the wrong magnetic order, or give one to a crystal that really has none."], "caution": "The crystal's structure or ground state is in some doubt; see the notes after the results.", "values": {"band_gap_eV": 2.77, "gap_type": "indirect, but nearly direct", "valence_top_at": "zone-boundary point k = (0, 1, 0)", "conduction_bottom_at": "near k = (0, 0, 0.61)", "least_direct_gap_eV": 2.78, "least_direct_gap_at": "near k = (0, 0, 0.61)", "sizes_of_the_largest_moments_within_atomic_spheres_μB": {"F": 0.48}}, "structure": {"cell": {"a": 5.374, "b": 10.407, "c": 7.65}, "sites": [["Rb", "4a", 0, 0, 0], ["K", "4e", 0, 0.25, 0.4263], ["F", "4e", 0, 0.25, 0.0925], ["F", "8h", 0, 0.0246, 0.6234]], "relaxed_in": "r²SCAN", "starting_structure": "a calculated one from the Alexandria database"}, "ground_state": {"method": "r²SCAN", "program": "dft", "energy_above_hull_meV_per_atom": 35, "band_gap_eV": 0.96, "magnetic_order": "ferromagnetic", "kind_of_order_is_decided_in_this_method": false}, "notes_on_the_results": {"notes": ["Both edges belong to the minority spin.", "The remaining notes are on the crystal's structure and ground state.", "The magnetic order is undecided, since the lowest states are too close to rank with confidence.", "The gap depends on the order: in r²SCAN and on the same k-points, another state, with opposed spins and no net moment, has a gap that is 0.06 eV wider."]}, "run_times": {"this_property": ["HSE06 single point with band energies (10 atoms, 45 k-points, bands at 7 k-points, spin-polarised): 29 s on 16 vCPUs (Intel Xeon)."]}}